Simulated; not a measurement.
{"formula": "Na3TlPa2Te6", "space_group": "C2/m", "property": "effective masses", "method": {"name": "r²SCAN+rVV10 without spin–orbit coupling or phonons, as the bare bands' conductivity masses, averaged over each edge's carriers at 300 K", "program": "The DFT code and BoltzTraP2 26.3.1"}, "notes": ["A carrier's mass is the harmonic mean over directions.", "The distance to the next band is the least at one k-point, among the states within 0.1 eV of the edge.", "The masses are averaged over magnetic domains.", "The moments are held in their order, which a real crystal may have lost at 300 K. Another order, even of nearly the same energy, can halve or double a heavy mass.", "Values are capped at 50 mₑ. A heavier mass is only rough, and the interpolation's noise can make it far too light.", "In reality an actinide's 5f bands are much changed by spin–orbit coupling and by correlation, which are left out, so the figures for any edge that is made of them are only a rough guide.", "The remaining notes are on the crystal's structure and ground state.", "Few compounds of Pa have been made, so a missing competing phase is likelier than usual.", "A partly filled 5f shell has several states in r²SCAN, and a calculation can end in one that is up to 0.1 eV per atom above the lowest, with another gap and another ranking of the magnetic orders.", "With moments on an open 5f shell, the gap in r²SCAN+rVV10 was typically one to two thirds of HSE06's in our tests, both without spin–orbit coupling, which may narrow them.", "With spin–orbit coupling a gap in r²SCAN+rVV10 is usually too narrow, so it needn't be nearer the real one than the gap without.", "r²SCAN+rVV10 can choose the wrong magnetic order, or give one to a crystal that really has none."], "caution": "Some of these results are doubtful; see the notes after them.", "structure": {"cell": {"a": 19.516, "b": 4.516, "c": 9.263, "beta": 100.79}, "sites": [["Na", "2a", 0, 0, 0], ["Na", "4i", 0.3453, 0, 0.6602], ["Tl", "2c", 0, 0, 0.5], ["Pa", "4i", 0.3368, 0, 0.1672], ["Te", "4i", 0.1711, 0, 0.0747], ["Te", "4i", 0.1765, 0, 0.6108], ["Te", "4i", 0.4901, 0, 0.23]], "relaxed_in": "r²SCAN+rVV10", "starting_structure": "a calculated one from the Alexandria database"}, "values": {"electron_mass_mₑ": 8.7, "electron_masses_by_direction_mₑ": {"along b": 5.9, "at 4° from the normal to the ab plane": 6.8, "at 4° from a": 32}, "electron_density_of_states_mass_mₑ": 5.6, "effective_density_of_conduction_states_at_300_K_per_cm3": 3.3e+20, "distance_to_the_next_conduction_band_of_its_spin_eV": 0.04, "hole_mass_mₑ": "over 50", "hole_masses_by_direction_mₑ": {"along b": "over 50", "at 8° from the normal to the ab plane": "over 50", "at 8° from a": "over 50"}, "hole_density_of_states_mass_mₑ": 18, "effective_density_of_valence_states_at_300_K_per_cm3": 1.9e+21, "distance_to_the_next_valence_band_of_its_spin_eV": 0.03}, "ground_state": {"method": "r²SCAN+rVV10", "program": "dft", "energy_above_hull_meV_per_atom": 46, "magnetic_order": "antiferromagnetic"}, "notes_on_the_results": {"notes": ["Holes: 83 mₑ along b, 110 at 8° from the normal to the ab plane and 490 at 8° from a, with a harmonic mean of 130. Their density-of-states mass, with all bands and valleys, is 18.1 mₑ. At the edge's own wavevector, the next band of its spin lies 0.05 eV lower. Among the states within 0.1 eV of the edge, that vertical distance falls to about 0.03 eV.", "HSE06 puts a band edge in another valley, so the masses may differ from these.", "The magnetic cell is twice as large as the crystal's primitive cell. That folds the bands, so the next band can be the same one, brought from another wavevector.", "The remaining notes are on the crystal's structure and ground state.", "The ground state's moments on protactinium are the spins alone, without the orbital moments that spin–orbit coupling brings. The real moments on protactinium, and their order, may be quite different, or they may vanish.", "The ground state's band edges weren't searched for again with spin–orbit coupling, so its gap with that may be too wide."], "on_the_method": {"known_error": "We have no test on magnets or on bands as narrow as its electrons' and holes', whose masses depend strongly on the functional, and whose real carriers often hop as small polarons."}}, "run_times": {"this_property": ["r²SCAN+rVV10 single point with band energies, 7 runs (24 atoms, 60 k-points, spin-polarised): from 2.5 min (bands at 1 k-point) to 12 min (bands at 320 k-points) on 16 vCPUs (Intel Xeon), summing to 41 min.", "BoltzTraP2, band interpolation and Boltzmann transport (24 atoms, 24 bands, 565 irreducible k-points): 33 s on 4 vCPUs (AMD EPYC).", "Together these used 11 vCPU-hours."]}}